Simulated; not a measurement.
{"formula": "CaBiO(CO3)F", "space_group": "Pcca", "property": "spin–orbit splittings at the band edges", "method": {"name": "r²SCAN with spin–orbit coupling", "program": "dft", "known_error": "In our tests on 11 semiconductors with no atom heavier than tellurium, r²SCAN's split-off energies were typically 5% under the measured ones (in Carrier and Wei, arXiv:cond-mat/0403409), while its gaps are usually too narrow, and its spin splittings have had only one test against measurement (Sakano et al., arXiv:1205.3005)."}, "notes": ["The bands, and so the gap, were made self-consistent with spin–orbit coupling, with no atom moved.", "The crystal has an inversion, which with time reversal keeps every level twofold, so no band's spins are split.", "The remaining notes are on the crystal's structure and ground state.", "With spin–orbit coupling a gap in r²SCAN is usually too narrow, so it needn't be nearer the real one than the gap without."], "structure": {"cell": {"a": 5.354, "b": 13.591, "c": 5.359}, "sites": [["Ca", "4c", 0, 0.4006, 0.25], ["Bi", "4c", 0, 0.0945, 0.25], ["C", "4c", 0, 0.7439, 0.25], ["O", "4c", 0, 0.8406, 0.25], ["O", "4d", 0.25, 0, 0.0027], ["O", "8f", 0.1482, 0.3007, 0.8973], ["F", "4e", 0.25, 0.5, 0.0125]], "relaxed_in": "r²SCAN", "starting_structure": "a measured one from the Crystallography Open Database"}, "values": {"r²SCAN_gap_without_the_coupling_eV": 2.99, "r²SCAN_gap_with_the_coupling_eV": 2.57, "valence_top_at": "Γ", "conduction_bottom_at": "Γ", "valence_spin_splitting_meV": 0, "valence_spin_splitting_coefficient_α_eV_Å": 0, "conduction_spin_splitting_meV": 0, "conduction_spin_splitting_coefficient_α_eV_Å": 0}, "ground_state": {"method": "r²SCAN", "program": "dft", "energy_above_hull_meV_per_atom": 0, "magnetic_order": "none"}, "notes_on_the_results": {"notes": ["Without the coupling, neither edge is a threefold level that lies clear of the other bands, so no split-off energy is given.", "The remaining notes are on the crystal's structure and ground state.", "Without spin–orbit coupling, a wide gap in r²SCAN of an oxide of Bi is typically within about 10% of the measured edge of absorption."]}, "run_times": {"this_property": ["r²SCAN+SOC single point with band energies (32 atoms, 36 k-points, with a search for the band edges over many further k-points): 26 s on 16 vCPUs (AMD EPYC)."]}}